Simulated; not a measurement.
{"formula": "CaTi2O2(PO4)2", "space_group": "Fdd2", "property": "effective masses", "method": {"name": "r²SCAN without spin–orbit coupling or phonons, as the bare bands' conductivity masses, averaged over each edge's carriers at 300 K", "program": "The DFT code and BoltzTraP2 26.3.1"}, "notes": ["A carrier's mass is the harmonic mean over directions.", "The distance to the next band is the least at one k-point, among the states within 0.1 eV of the edge.", "A density-of-states mass gives the effective density of states at 300 K, and can lie under the conductivity mass where a band isn't parabolic.", "The remaining notes are on the crystal's structure and ground state.", "In a wide-gap oxide of Ti, V, Nb, Ta, Mo or W, the gap in r²SCAN is typically 0 to 15% below the measured edge of absorption, by our tests."], "caution": "Some of these results are doubtful; see the notes after them.", "values": {"electron_mass_mₑ": 3.6, "electron_masses_by_direction_mₑ": {"along c": 3.0, "along a": 3.8, "along b": 4.2}, "electron_density_of_states_mass_mₑ": 3.0, "effective_density_of_conduction_states_at_300_K_per_cm3": 1.3e+20, "conduction_bottom_at": "Γ", "distance_to_the_next_conduction_band_eV": 0.09, "hole_mass_mₑ": 1.7, "hole_masses_by_direction_mₑ": {"along b": 1.1, "along a": 1.5, "along c": 4.2}, "hole_density_of_states_mass_mₑ": 1.8, "effective_density_of_valence_states_at_300_K_per_cm3": 6e+19, "valence_top_at": "Γ", "distance_to_the_next_valence_band_eV": 0.34}, "structure": {"cell": {"a": 11.732, "b": 16.102, "c": 7.223}, "sites": [["Ca", "8a", 0, 0, 0], ["Ti", "16b", 0.1152, 0.1201, 0.6108], ["P", "16b", 0.0002, 0.2081, 0.9953], ["O", "16b", 0.0001, 0.4171, 0.9955], ["O", "16b", 0.0117, 0.15, 0.828], ["O", "16b", 0.0141, 0.3482, 0.6659], ["O", "16b", 0.1045, 0.2347, 0.4766], ["O", "16b", 0.1071, 0.2631, 0.0139]], "relaxed_in": "r²SCAN", "starting_structure": "a calculated one from the Materials Project"}, "ground_state": {"method": "r²SCAN", "program": "dft", "energy_above_hull_meV_per_atom": 44, "magnetic_order": "none"}, "notes_on_the_results": {"on_the_method": {"known_error": "We have no test on bands as narrow as its electrons', whose masses depend strongly on the functional, and whose real carriers often hop as small polarons, while in our tests the holes' masses of nine semiconductors were 13% off HSE06's."}}, "run_times": {"this_property": ["r²SCAN single point with band energies, 4 runs (30 atoms, 32 k-points): from 18 s (bands at 40 k-points) to 94 s (bands at 320 k-points) on 16 vCPUs (AMD EPYC), summing to 4.0 min.", "r²SCAN single point with band energies (30 atoms, 32 k-points, bands at 4 k-points): 27 s on 4 vCPUs (AMD EPYC).", "BoltzTraP2, band interpolation and Boltzmann transport (30 atoms, 7 bands, 133 irreducible k-points): 5 s on 4 vCPUs (AMD EPYC).", "Together these used 66 vCPU-minutes."]}}